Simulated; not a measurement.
{"kind": "the pinning of a ferroelectric domain wall by a point defect", "material": "BaTiO₃", "phase": "the tetragonal perovskite (P4mm), whose non-polar parent is cubic", "condition": "a bulk crystal with a and b held at SrTiO₃'s measured lattice constant (doi:10.1007/s002690000103) and c relaxed, as in an epitaxial film", "wall": "180° wall on (100)", "defect": "Zr in place of Ti, neutral", "site": "at (0.5, 0.5, 0.5) of the non-polar parent's cell", "method": "Plane-wave PAW DFT at 0 K, with no applied field and no zero-point energy, in our DFT code, whose builds are named with the runs below. The main method is r²SCAN+rVV10, on whose forces the structures were relaxed. The periodic cell has 180 sites and two walls, and is 35 Å long. Its vectors are held at the clean cell's, midway through a step. The defect repeats every 7.8 Å along the wall, one to 65 Å², and every energy is for that area. One wall was put at 4 places, 3.9 Å apart. At each, the defect began on its own site, wherever the switching had carried that, and its diffusion wasn't searched. Deep in a domain the defect lies 9.7 Å or more from either wall. Each time DFT relaxed it, the learned potential PET-MAD then relaxed 11 shaken copies, and DFT tried the lowest other forms that it found, and those from the wall's other places, if any. A wall's stated distance leaves out any slide or lean of under a fifth of a step. At its lowest place, the host's moves and any empty site count from a clean cell whose wall lies only about there, which can shift them by 0.1 Å or more. A climbing elastic band joins each place to the next. It began on the clean wall's path, and on another too where PET-MAD found a lower one from other orders of the moving rows. The wall was held flat, so that all the rows of atoms in one plane reverse together, and PET-MAD proposed the band's steps. A wall that moves row by row meets lower barriers. The values in r²SCAN, PBEsol, LDA and HSE06 are single points on the main method's structures, which tend to agree better than separate relaxations would. In one test such points' barriers in the LDA and HSE06 changed by 15 mJ/m² with the cell's length, or about a fifth of a typical 180° wall's. Our DFT code's energies are on a shifted 3×3×1 k-mesh, where the relaxations and the images of the bands had 2×2×1, at a cutoff of 540 eV (510 in HSE06). Its search for lower electronic states was on for each of those points, which were closed shells, without spin.", "numerical_checks": "For 55 cases in AlN, GaN and ZnO, a cell of 1.5 or 2 times the area, with longer columns, changed 54 bindings by 0.012 eV on average (7% of their mean size, and 0.15 eV at most, though some under 0.04 eV rose by half or more), and one by 0.22 eV, or 46% (GaN's N vacancy with a charge of +3, which took another form in the wider cell). But the barrier through the defect, less the clean wall's, fell in 46 of the 47 that have one, on average by about 100% of its mean size, and in nine enough to change its sign. For three defects in PbTiO₃, at 2.25 times the area, those two changes were 27% and 87%. For six at HfO₂'s Pbca wall, at twice the area, they were 7% and 104%, and for a charged vacancy the second changed sign. At another of HfO₂'s (010) walls three bindings fell by 8 to 38%, most for a charged vacancy that had held the wall partway through a step. So barriers, and such bindings, hold only for the cell that is named. Other walls of fluorites, and the niobates, hadn't been compared so. In 16 cases VASP's bindings on the same structures differed by 4% on average. Three times as many shaken copies changed none of 15 defects in AlN, HfO₂ and PbTiO₃ by over 1 meV, but shakes can miss a lower form altogether. Only fluorites can have had such starts, and the method says if they did. ", "series": ["The 180° wall on (100), in BaTiO₃, a bulk crystal with a and b held at SrTiO₃'s measured lattice constant (doi:10.1007/s002690000103) and c relaxed, as in an epitaxial film, with a defect at (0.5, 0.5, 0.5) of the non-polar parent's cell, in a supercell of 180 sites, changing the defect"], "lab_check": "No measured barrier or binding energy was found, nor any directly measured wall energy, so those are unchecked. The check on walls' widths was missed. In the main method PbTiO₃'s 90° wall has a width 2ξ of 3.5 Å, against 10 to 15 Å imaged at room temperature (65 to 77% less), and its energy of 70 mJ/m² is 40% above an estimate from those images (both as quoted in arXiv:cond-mat/0109257). Its 180° wall on SrTiO₃'s lattice goes from −90% to +90% in 1.4 cells, against 2 to 3 (arXiv:2209.01912). BaTiO₃'s 90° wall couldn't be compared, since its unstrained tetragonal phase is unstable at 0 K. PbTiO₃'s c/a is 1.086 in the main method and 1.167 in plain r²SCAN, against 1.064 at room temperature (2 and 10% more; doi:10.1107/S2052520616005114). Fe paired with an oxygen vacancy pins walls more than Nb does, as the hardening of PZT suggests (PMC5458888).", "frame": "The wall lies in the xy plane, with the domain A above it and B below, and a step moves it upwards, so that B grows. From the non-polar parent, A's cations are shifted against its anions towards +x, and B's towards −x, and at a 90° wall both towards +z as well. A row is a line of atoms along x.", "meanings": "The binding energy is how far the lowest of the wall's places lies below the defect deep in the domain that it prefers. It's about zero or negative for a defect that repels the wall. The highest climb is the largest rise from any place to a later one as the wall passes, where steps beyond those calculated are taken to have the clean barrier.", "binding_energy_eV": {"r²SCAN+rVV10": 0.026, "r²SCAN": 0.026, "PBEsol": 0.024, "LDA": 0.025, "HSE06": 0.026}, "energy_deep_in_B_less_that_deep_in_A_eV": {"r²SCAN+rVV10": 0.0, "r²SCAN": 0.0, "PBEsol": 0.0, "LDA": 0.0, "HSE06": 0.0}, "clean_wall's_barrier_eV": {"r²SCAN+rVV10": 0.321, "r²SCAN": 0.337, "PBEsol": 0.335, "LDA": 0.378, "HSE06": 0.435}, "barrier_of_the_step_through_the_defect_upwards_and_downwards_eV": {"r²SCAN+rVV10": [0.189, 0.19], "r²SCAN": [0.198, 0.198], "PBEsol": [0.203, 0.203], "LDA": [0.225, 0.226], "HSE06": [0.245, 0.246]}, "highest_climb_to_pass_the_defect_upwards_and_downwards_eV": {"r²SCAN+rVV10": [0.347, 0.347], "r²SCAN": [0.363, 0.363], "PBEsol": [0.359, 0.359], "LDA": [0.403, 0.403], "HSE06": [0.461, 0.461]}, "agreement": "The methods agree on the sign of the defect's binding energy to the wall, and span 8% of the largest value. The methods agree on the sign of the barrier of the step through the defect, as the mean of its two directions, less the clean wall's, and span 31% of the largest value. The methods agree on the sign of the highest climb to pass the defect, in the harder direction, less the clean wall's barrier, and span 8% of the largest value.", "as_the_wall_passes": {"states": ["defect deep in A", "wall 5.8 Å below the defect", "top of band 1", "wall 1.9 Å below the defect", "top of band 2", "wall 1.9 Å above the defect", "top of band 3", "wall 5.8 Å above the defect", "defect deep in B"], "energies_eV": {"r²SCAN+rVV10": [0.0, 0.0, 0.305, -0.026, 0.164, -0.026, 0.305, 0.0, 0.0], "r²SCAN": [0.0, 0.001, 0.321, -0.025, 0.173, -0.026, 0.321, 0.0, 0.0], "PBEsol": [0.0, 0.001, 0.322, -0.024, 0.179, -0.024, 0.321, 0.001, 0.0], "LDA": [0.0, 0.001, 0.364, -0.024, 0.201, -0.025, 0.364, 0.001, 0.0], "HSE06": [0.0, 0.001, 0.416, -0.025, 0.22, -0.026, 0.416, 0.001, 0.0]}}, "in_r²SCAN+rVV10": {"clean_wall_energy_mJ_per_m2": 18, "single_domain": {"lattice_Å": {"a": 3.905, "c": 4.159}, "tensile_stress_GPa": {"a": -4.9, "c": 0.0}, "change_of_polarisation_as_the_wall_passes_by_Berry_phases_µC_per_cm2": 86.8}, "deep_in_A": {"Zr in place of Ti": {"distances_to_the_nearest_counter_ions_Å": [2.03, 2.03, 2.06, 2.06, 2.06, 2.23], "Bader_charge": 2.61}, "furthest_move_of_a_host_atom": "O, by 0.14 Å"}, "deep_in_B": {"Zr in place of Ti": {"distances_to_the_nearest_counter_ions_Å": [2.03, 2.03, 2.06, 2.06, 2.06, 2.23], "Bader_charge": 2.61}, "furthest_move_of_a_host_atom": "O, by 0.14 Å"}, "at_the_lowest_of_the_wall's_places": {"Zr in place of Ti": {"distances_to_the_nearest_counter_ions_Å": [2.03, 2.03, 2.06, 2.06, 2.09, 2.2], "Bader_charge": 2.61}, "furthest_move_of_a_host_atom": "O, by 0.15 Å"}}, "from_the_last_filled_level_to_the_first_empty_one_on_the_k-mesh_deep_in_A_deep_in_B_and_at_the_lowest_place_eV": {"r²SCAN+rVV10": [2.52, 2.52, 2.52], "HSE06": [3.63, 3.63, 3.64], "with_the_walls_and_no_defect": {"r²SCAN+rVV10": 2.52, "HSE06": 3.63}}, "structure_in_r²SCAN+rVV10": {"about": "The atoms within 3.9 Å of the defect at the lowest of the wall's places, in Å from it.", "atoms": ["Zr 0.000 0.000 0.000", "O -0.101 -2.030 -0.004", "O -0.101 2.030 -0.004", "O 0.014 0.001 -2.055", "O -0.070 0.000 2.055", "O 2.090 0.000 0.004", "O -2.197 0.000 0.000", "Ba 2.072 -1.960 -1.988", "Ba 2.072 1.961 -1.988", "Ba -2.079 -1.968 1.986", "Ba -2.079 1.968 1.986", "Ba 2.131 -1.958 1.984", "Ba 2.131 1.958 1.984", "Ba -2.138 -1.968 -1.979", "Ba -2.138 1.968 -1.979"]}, "run_times": ["r²SCAN+rVV10 relaxation of the unit cell in our DFT code, with starts or steps proposed by the learned potential PET-MAD, and its Berry phases, 2 runs (5 atoms): 30 to 33 s each on 8 vCPUs (AMD EPYC).", "r²SCAN+rVV10 relaxations and elastic bands of a clean wall in our DFT code, with starts or steps proposed by the learned potential PET-MAD (45 atoms): 736 s on 8 vCPUs (AMD EPYC).", "r²SCAN+rVV10 single points in our DFT code, with a search for lower electronic states (45 atoms): 212 s on 8 vCPUs (AMD EPYC).", "r²SCAN+rVV10 relaxations and elastic bands of the clean wall in the defect's cell, in our DFT code, with starts or steps proposed by the learned potential PET-MAD (180 atoms): 3,442 s on 16 vCPUs (AMD EPYC).", "r²SCAN+rVV10 relaxations of the defect with the wall at one place, in our DFT code, with starts or steps proposed by the learned potential PET-MAD, 6 runs (180 atoms): 197 to 294 s each on 16 vCPUs (AMD EPYC).", "r²SCAN+rVV10 relaxations in our DFT code, where the defect's forms at the wall's places differed, from each other's: 8 s on 16 vCPUs (AMD EPYC).", "r²SCAN+rVV10 elastic bands of one step of the wall, in our DFT code, with starts or steps proposed by the learned potential PET-MAD, 3 runs (180 atoms): 683 to 857 s each on 16 vCPUs (AMD EPYC).", "r²SCAN+rVV10 single points in our DFT code, with a search for lower electronic states, 2 runs (180 atoms): 2,652 to 2,844 s each on 16 vCPUs (Intel Xeon, Intel Xeon 6975P-C).", "r²SCAN single points in our DFT code, with a search for lower electronic states, 2 runs (180 atoms): 2,576 to 3,423 s each on 16 vCPUs (AMD EPYC 9755, Intel Xeon).", "PBEsol single points in our DFT code, with a search for lower electronic states, 2 runs (180 atoms): 877 to 1,127 s each on 16 vCPUs (Intel Xeon, Intel Xeon 6975P-C).", "LDA single points in our DFT code, with a search for lower electronic states, 2 runs (180 atoms): 327 to 919 s each on 16 vCPUs (AMD EPYC, Intel Xeon 6975P-C).", "HSE06 single points in our DFT code, with a search for lower electronic states, 2 runs (180 atoms): 205 to 352 s each on one H100."]}